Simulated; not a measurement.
{"material": "Cmc2₁ MoP₂(010) on Cmcm BaCu₄S₃(010)", "family": "metals on semiconductors and insulators", "design": {"substrate": "BaCu4S3", "film": "MoP2", "fit": 1}, "method": "One abrupt interface between two stoichiometric slabs in vacuum, at 0 K, with the film strained to the substrate. Indices are on the axes of each space group's standard setting. Each crystal was relaxed beforehand in r²SCAN+rVV10 in VASP. The learned potential PET-MAD ranked its faces and endings, and with D3 chose the arrangement, and but for magnetic metals and some other magnets set the film's thinning and inner displacements and each slab's far face, which DFT holds as they are. r²SCAN+rVV10 in our DFT code (PAW, 480 eV, dipole correction) relaxed up to 6 Å on each side of the interface, and the same atoms of each slab alone, for up to three pairs of endings. The values are those of the pair with the highest work of separation less the cost of its two cuts, which is the potential's less what the bare slabs gain in DFT. Band edges are those of the unstrained bulk crystals in HSE06, plus any spin–orbit shift from r²SCAN in VASP, lined up by the atoms' potentials in each slab's middle, and followed to the interface along any field there.", "check_against_measurements": {"summary": "The barriers were compared with published measurements on 249 pairs, whatever face was measured and with a pair's two barriers related by its measured gap, and were 0.45 eV off for electrons and 0.53 for holes (root mean square), with the largest misses on wide gaps. Their differences between two substrates under one metal beat predicting none, though for electrons only narrowly without the gaps of over 5 eV, but those between two metals on one substrate didn't: they were 0.44 eV off against 0.38, though 70% of those measured at 0.2 eV or more had the right sign. The works were compared with those of 62 pairs, mostly from liquid drops on ceramics or glass and then raised by 28% (the median by which the solid metals' calculated surface energies exceed their liquids' measured surface tensions), and were 0.76 J/m² too high on average, most of all on nitrides, SiC and diamond, and their differences were worse than predicting none (1.04 against 0.54 J/m²). The dipole is unchecked. Where two metals' barriers were calculated to differ by 0.65 eV or more, the measured difference was typically a third of that, so a ranking of metals is the calculation's, and may not hold in real contacts. The 25 electron barriers that were calculated at 0.6 eV or less, with 1.5 eV or more for holes, were 0.5 eV too low on average. About a fifth of the library was added after this comparison: most of its magnets, ordered alloys and semimetals, every crystal of over 24 atoms, and those with Pr, Nd or a noble gas. Eleven electron barriers with those metals, seven of them Cr's, were then 0.77 eV off, or 0.43 without Cr on BN, which was 2.2 eV too low. Three more were stopped unfinished.", "properties": {"electron barrier": {"bar": "missed, with an error in a change of substrate of 0.63 eV, against a bar of 0.40 and 1.31 for predicting no change", "least_change_taken_as_resolved": "0.65 eV"}, "hole barrier": {"bar": "missed, with an error in a change of substrate of 0.80 eV, against a bar of 0.40 and 1.71 for predicting no change", "least_change_taken_as_resolved": "0.8 eV"}}, "failed": {"a barrier's change between two metals on one substrate": "an error of 0.44 eV, against a bar of 0.40 and 0.38 for predicting no change", "work of separation": "an error in a change of 1.04 J/m², against a bar of 0.45 and 0.54 for predicting no change"}}, "known_limit": "Against measurements of liquid metals on crystals with a gap, this method's works of separation did worse than predicting no change. They are those of ideal, clean faces, and can be many times the measured ones, above all on diamond, SiC and nitrides. Our DFT code often warns that a k-mesh, which is shifted off Γ, lacks the crystal's symmetry. For 107 bulk crystals with that warning, the HSE06 gaps were within 0.1 eV of VASP's. Its effect on the slabs is untested.", "warnings": ["Nothing tests how far the two crystals would react in time, or whether this interface could be grown. Other faces, endings or oxygen contents can give very different values."], "caution": "Some of these results are doubtful; see the notes after them.", "substrate": {"formula": "BaCu4S3", "space_group": "Cmcm", "lattice_lengths_A": [3.927, 14.27, 10.082], "face": "(010)", "cells_in_the_ending": 1, "outer_planes_before_relaxing": "Ba, S₂ at 1.5 Å, Cu₂ at 2.3 Å, S at 2.8 Å (the cut goes through a plane of Ba₂, and leaves it partly filled, with Ba)", "on_the_relaxed_bare_face": "each element's outermost atom lies at a depth of 0.0 Å for Ba, 0.5 Å for S and 1.2 Å for Cu", "hse06_gap_eV": 0.87, "r2scan_rvv10_gap_without_spin_orbit_coupling_eV": 0.17, "spin_orbit_coupling_included": true, "bare_ionisation_energy_eV": 3.27, "bare_electron_affinity_eV": 2.41}, "film": {"formula": "MoP2", "space_group": "Cmc2_1", "lattice_lengths_A": [3.156, 11.183, 4.99], "face": "(010)", "cells_in_the_ending": 1, "outer_planes_before_relaxing": "P, MoP at 1.3 Å", "on_the_relaxed_bare_face": "each element's outermost atom lies at a depth of 0.0 Å for P and 1.2 Å for Mo", "note": "The lattice lengths are the unstrained crystal's, and the bare levels the strained film's.", "bare_work_function_eV": 4.93}, "fit": "5 cells of MoP₂(010) on 2 of BaCu₄S₃(010), with [201] along [100], in 79.2 Å² and 218 atoms; the film is strained by +3.5% and −2.8% in the plane and +0.0% along its normal", "values": {"electron_barrier_eV": 0.41, "hole_barrier_eV": 0.46, "work_of_separation_J_per_m2": 0.63, "shortest_distance_across_A": 3.19, "interface_dipole_eV": 2.12}, "standard_errors": {"electron_barrier_eV": 0.2, "hole_barrier_eV": 0.2, "interface_dipole_eV": 0.2}, "definitions": {"electron_barrier_eV": "The substrate's conduction edge less the Fermi level.", "hole_barrier_eV": "The Fermi level less the substrate's valence edge.", "work_of_separation_J_per_m2": "The energy to part the interface into two relaxed slabs, with the film still strained.", "shortest_distance_across_A": "The shortest distance between an atom of the substrate and one of the film.", "interface_dipole_eV": "How far joining raises the film's levels against the substrate's, from where a common vacuum level puts them.", "standard_errors": "Rough allowances for tied endings, a field in a slab, charge in r²SCAN's bands or a semimetal's gap on the k-mesh. They aren't statistical, and leave out the method's own error."}, "search": ["the learned potential PET-MAD, with D3's dispersion, relaxed 32 placings, and has a work of separation of 0.76 J/m² for this one", "BaCu₄S₃ ends, before relaxing and in one cell of its face, in Ba, S₂ at 1.5 Å, Cu₂ at 2.3 Å, S at 2.8 Å (the cut goes through a plane of Ba₂, and leaves it partly filled, with Ba)", "MoP₂ ends, before relaxing and in one cell of its face, in P, MoP at 1.3 Å"], "other_endings": [], "bonding": "shortest distance across 3.19 Å (P–Ba, the film's atom first); contacts within 1.17 times their covalent radii and 0.7 Å of both atoms' shortest: P–Ba 5.1 per nm² at 3.19–3.39 Å, Mo–Ba 1.3 per nm² at 3.75 Å", "structure": {"cell_A": [[-7.854, 0.0, 0.0], [-3.927, -10.082, 0.0], [0.0, 0.0, 60.48]], "symbols": "Ba S S Cu Cu S Cu Cu Cu Cu S Cu Cu S S Ba Ba S S Cu Cu S Cu Cu Cu Cu S Cu Cu S S Ba Ba S S Cu Cu S Cu Cu Cu Cu S Cu Cu S S Ba Ba S S Cu Cu S Cu Cu Cu Cu S Cu Cu S S Ba Ba S S Cu Cu S Cu Cu Cu Cu S Cu Cu S S Ba Ba S S Cu Cu S Cu Cu Cu Cu S Cu Cu S S Ba Ba S S Cu Cu S Cu Cu Cu Cu S Cu Cu S S Ba Ba S S Cu Cu S Cu Cu Cu Cu S Cu Cu S S Ba P Mo P P Mo P P Mo P P Mo P P Mo P P Mo P P Mo P P Mo P P Mo P P Mo P P Mo P P Mo P P Mo P P Mo P P Mo P P Mo P P Mo P P Mo P P Mo P P Mo P P Mo P P Mo P P Mo P P Mo P P Mo P P Mo P P Mo P P Mo P P Mo P P Mo P", "substrate_atoms": 128, "positions_from_the_learned_potential_A": [[-5.89, -2.52, 7.69], [-7.86, -0.29, 8.18], [-7.86, -4.75, 8.17], [-5.9, -9.55, 8.93], [-5.9, -5.58, 8.92], [-5.89, -7.56, 9.95], [-3.93, -3.79, 10.25], [-3.92, -1.25, 10.25], [-7.86, -6.32, 10.45], [-7.86, -8.81, 10.45], [-5.89, -2.52, 11.02], [-5.89, -0.24, 11.67], [-5.89, -4.8, 11.67], [-7.85, -9.57, 12.55], [-7.85, -5.55, 12.55], [-7.85, -2.52, 13.92], [-5.89, -7.56, 14.02], [-5.89, -0.51, 15.39], [-5.89, -4.53, 15.39], [-7.85, -9.86, 16.21], [-7.85, -5.26, 16.21], [-7.85, -7.56, 16.71], [-5.89, -3.76, 17.52], [-5.89, -1.28, 17.52], [-5.89, -6.32, 17.56], [-5.89, -8.8, 17.56], [-7.85, -2.52, 18.37], [-3.93, -0.22, 18.87], [-3.93, -4.82, 18.87], [-5.89, -9.57, 19.69], [-5.89, -5.55, 19.69], [-5.89, -2.52, 21.06], [-3.93, -7.56, 21.15], [-7.85, -0.51, 22.53], [-7.85, -4.53, 22.53], [-5.89, -9.86, 23.35], [-5.89, -5.26, 23.35], [-5.89, -7.56, 23.85], [-3.93, -3.76, 24.65], [-3.93, -1.28, 24.65], [-7.85, -6.32, 24.7], [-7.85, -8.8, 24.7], [-5.89, -2.52, 25.5], [-5.89, -0.22, 26.0], [-5.89, -4.82, 26.0], [-3.93, -9.57, 26.82], [-3.93, -5.55, 26.82], [-7.85, -2.52, 28.19], [-5.89, -7.56, 28.29], [-5.89, -0.51, 29.66], [-5.89, -4.53, 29.66], [-7.86, -9.85, 30.45], [-7.83, -5.33, 30.51], [-7.91, -7.58, 31.05], [-5.87, -3.82, 31.8], [-5.86, -1.29, 31.78], [-5.35, -6.28, 32.2], [-5.98, -8.65, 31.78], [-3.9, -2.51, 32.25], [-3.94, -0.58, 33.36], [-3.92, -4.37, 33.48], [-5.84, -9.72, 33.76], [-5.84, -5.3, 34.11], [-3.89, -7.59, 35.12], [-1.97, -2.52, 7.69], [-3.93, -0.29, 8.18], [-3.93, -4.75, 8.17], [-9.82, -9.55, 8.93], [-9.82, -5.58, 8.92], [-9.82, -7.56, 9.95], [-7.86, -3.79, 10.25], [-7.85, -1.25, 10.25], [-3.93, -6.32, 10.45], [-3.93, -8.81, 10.45], [-1.96, -2.52, 11.02], [-1.96, -0.24, 11.67], [-1.96, -4.8, 11.67], [-3.93, -9.57, 12.55], [-3.93, -5.55, 12.55], [-3.93, -2.52, 13.92], [-9.82, -7.56, 14.02], [-1.96, -0.51, 15.39], [-1.96, -4.53, 15.39], [-3.93, -9.86, 16.21], [-3.93, -5.26, 16.21], [-3.93, -7.56, 16.71], [-1.96, -3.76, 17.52], [-1.96, -1.28, 17.52], [-9.82, -6.32, 17.56], [-9.82, -8.8, 17.56], [-3.93, -2.52, 18.37], [-7.85, -0.22, 18.87], [-7.85, -4.82, 18.87], [-9.82, -9.57, 19.69], [-9.82, -5.55, 19.69], [-1.96, -2.52, 21.06], [-7.85, -7.56, 21.15], [-3.93, -0.51, 22.53], [-3.93, -4.53, 22.53], [-9.82, -9.86, 23.35], [-9.82, -5.26, 23.35], [-9.82, -7.56, 23.85], [-7.85, -3.76, 24.65], [-7.85, -1.28, 24.65], [-3.93, -6.32, 24.7], [-3.93, -8.8, 24.7], [-1.96, -2.52, 25.5], [-1.96, -0.22, 26.0], [-1.96, -4.82, 26.0], [-7.85, -9.57, 26.82], [-7.85, -5.55, 26.82], [-3.93, -2.52, 28.19], [-9.82, -7.56, 28.29], [-1.96, -0.51, 29.66], [-1.96, -4.53, 29.66], [-3.93, -9.88, 30.53], [-3.92, -5.23, 30.42], [-3.93, -7.57, 30.98], [-1.93, -3.79, 31.82], [-1.94, -1.2, 31.83], [-9.92, -6.36, 31.82], [-9.82, -8.83, 31.91], [-7.82, -2.53, 32.25], [-7.79, -0.58, 33.35], [-7.79, -4.43, 33.41], [-9.81, -9.75, 33.98], [-9.81, -5.34, 33.82], [-7.84, -7.54, 34.45], [-4.88, -6.21, 52.79], [-6.97, -6.31, 51.47], [-3.87, -4.82, 51.42], [-5.43, -6.85, 49.73], [-5.41, -4.3, 49.5], [-3.27, -4.13, 48.31], [-6.0, -5.11, 47.19], [-5.8, -7.32, 46.01], [-5.04, -3.79, 45.76], [-4.26, -7.83, 44.18], [-4.23, -5.3, 43.92], [-4.43, -3.1, 42.74], [-4.83, -6.14, 41.62], [-6.98, -6.32, 40.44], [-3.86, -4.82, 40.21], [-5.43, -6.83, 38.53], [-3.05, -6.31, 38.49], [-3.33, -4.22, 37.12], [-4.09, -0.16, 52.79], [-6.19, -0.26, 51.47], [-7.01, -8.85, 51.42], [-4.65, -0.8, 49.73], [-8.55, -8.33, 49.5], [-6.41, -8.16, 48.31], [-9.14, -9.15, 47.19], [-5.02, -1.27, 46.01], [-8.18, -7.83, 45.76], [-3.47, -1.78, 44.18], [-7.37, -9.33, 43.92], [-7.57, -7.13, 42.74], [-4.05, -0.09, 41.62], [-6.19, -0.27, 40.43], [-7.0, -8.87, 40.21], [-4.66, -0.8, 38.5], [-2.26, -0.28, 38.48], [-6.43, -8.27, 37.19], [-7.23, -4.19, 52.79], [-9.33, -4.29, 51.47], [-6.23, -2.8, 51.42], [-7.79, -4.84, 49.73], [-7.76, -2.28, 49.5], [-5.62, -2.11, 48.31], [-8.35, -3.1, 47.19], [-8.16, -5.3, 46.01], [-7.4, -1.78, 45.76], [-6.61, -5.81, 44.18], [-6.59, -3.28, 43.92], [-6.78, -1.08, 42.74], [-7.18, -4.12, 41.62], [-9.33, -4.3, 40.44], [-6.21, -2.81, 40.2], [-7.8, -4.81, 38.52], [-5.4, -4.29, 38.46], [-5.66, -2.19, 37.11], [-10.38, -8.23, 52.79], [-4.62, -8.32, 51.47], [-9.37, -6.84, 51.42], [-10.93, -8.87, 49.73], [-3.05, -6.32, 49.5], [-8.76, -6.14, 48.31], [-3.64, -7.13, 47.19], [-11.3, -9.33, 46.01], [-2.69, -5.81, 45.76], [-9.75, -9.85, 44.18], [-9.73, -7.31, 43.92], [-2.07, -5.11, 42.74], [-10.33, -8.16, 41.62], [-4.62, -8.33, 40.44], [-9.35, -6.85, 40.22], [-10.94, -8.85, 38.52], [-8.55, -8.33, 38.47], [-8.84, -6.22, 37.18], [-1.74, -2.18, 52.79], [-3.83, -2.27, 51.47], [-0.73, -0.79, 51.42], [-2.29, -2.82, 49.73], [-2.27, -0.27, 49.5], [-0.12, -0.09, 48.31], [-2.86, -1.08, 47.19], [-2.66, -3.28, 46.01], [-5.83, -9.84, 45.76], [-8.97, -3.8, 44.18], [-1.09, -1.27, 43.92], [-5.21, -9.15, 42.74], [-1.69, -2.11, 41.62], [-3.83, -2.29, 40.43], [-0.71, -0.81, 40.21], [-2.3, -2.82, 38.5], [-7.75, -2.27, 38.45], [-0.17, -0.18, 37.13]], "relaxed_positions_A": [[-5.89, -2.52, 7.69], [-7.86, -0.29, 8.18], [-7.86, -4.75, 8.17], [-5.9, -9.55, 8.93], [-5.9, -5.58, 8.92], [-5.89, -7.56, 9.95], [-3.93, -3.79, 10.25], [-3.92, -1.25, 10.25], [-7.86, -6.32, 10.45], [-7.86, -8.81, 10.45], [-5.89, -2.52, 11.02], [-5.89, -0.24, 11.67], [-5.89, -4.8, 11.67], [-7.85, -9.57, 12.55], [-7.85, -5.55, 12.55], [-7.85, -2.52, 13.92], [-5.89, -7.56, 14.02], [-5.89, -0.51, 15.39], [-5.89, -4.53, 15.39], [-7.85, -9.86, 16.21], [-7.85, -5.26, 16.21], [-7.85, -7.56, 16.71], [-5.89, -3.76, 17.52], [-5.89, -1.28, 17.52], [-5.89, -6.32, 17.56], [-5.89, -8.8, 17.56], [-7.85, -2.52, 18.37], [-3.93, -0.22, 18.87], [-3.93, -4.82, 18.87], [-5.89, -9.57, 19.69], [-5.89, -5.55, 19.69], [-5.89, -2.52, 21.06], [-3.93, -7.56, 21.15], [-7.85, -0.51, 22.53], [-7.85, -4.53, 22.53], [-5.89, -9.86, 23.35], [-5.89, -5.26, 23.35], [-5.89, -7.56, 23.85], [-3.93, -3.76, 24.65], [-3.93, -1.28, 24.65], [-7.85, -6.32, 24.7], [-7.85, -8.8, 24.7], [-5.89, -2.52, 25.5], [-5.89, -0.22, 26.0], [-5.89, -4.82, 26.0], [-3.93, -9.57, 26.82], [-3.93, -5.55, 26.82], [-7.85, -2.52, 28.19], [-5.89, -7.56, 28.29], [-5.89, -0.51, 29.66], [-5.89, -4.53, 29.66], [-7.85, -9.82, 30.47], [-7.84, -5.34, 30.49], [-7.91, -7.57, 31.12], [-5.89, -3.86, 31.81], [-5.85, -1.31, 31.76], [-5.3, -6.28, 32.25], [-5.94, -8.66, 31.84], [-3.91, -2.51, 32.28], [-3.95, -0.6, 33.41], [-3.9, -4.38, 33.45], [-5.84, -9.77, 33.84], [-5.85, -5.25, 34.13], [-3.9, -7.6, 35.05], [-1.97, -2.52, 7.69], [-3.93, -0.29, 8.18], [-3.93, -4.75, 8.17], [-9.82, -9.55, 8.93], [-9.82, -5.58, 8.92], [-9.82, -7.56, 9.95], [-7.86, -3.79, 10.25], [-7.85, -1.25, 10.25], [-3.93, -6.32, 10.45], [-3.93, -8.81, 10.45], [-1.96, -2.52, 11.02], [-1.96, -0.24, 11.67], [-1.96, -4.8, 11.67], [-3.93, -9.57, 12.55], [-3.93, -5.55, 12.55], [-3.93, -2.52, 13.92], [-9.82, -7.56, 14.02], [-1.96, -0.51, 15.39], [-1.96, -4.53, 15.39], [-3.93, -9.86, 16.21], [-3.93, -5.26, 16.21], [-3.93, -7.56, 16.71], [-1.96, -3.76, 17.52], [-1.96, -1.28, 17.52], [-9.82, -6.32, 17.56], [-9.82, -8.8, 17.56], [-3.93, -2.52, 18.37], [-7.85, -0.22, 18.87], [-7.85, -4.82, 18.87], [-9.82, -9.57, 19.69], [-9.82, -5.55, 19.69], [-1.96, -2.52, 21.06], [-7.85, -7.56, 21.15], [-3.93, -0.51, 22.53], [-3.93, -4.53, 22.53], [-9.82, -9.86, 23.35], [-9.82, -5.26, 23.35], [-9.82, -7.56, 23.85], [-7.85, -3.76, 24.65], [-7.85, -1.28, 24.65], [-3.93, -6.32, 24.7], [-3.93, -8.8, 24.7], [-1.96, -2.52, 25.5], [-1.96, -0.22, 26.0], [-1.96, -4.82, 26.0], [-7.85, -9.57, 26.82], [-7.85, -5.55, 26.82], [-3.93, -2.52, 28.19], [-9.82, -7.56, 28.29], [-1.96, -0.51, 29.66], [-1.96, -4.53, 29.66], [-3.93, -9.88, 30.53], [-3.92, -5.23, 30.43], [-3.91, -7.58, 31.04], [-1.93, -3.77, 31.79], [-1.95, -1.16, 31.84], [-9.91, -6.32, 31.89], [-9.84, -8.83, 31.93], [-7.82, -2.52, 32.27], [-7.77, -0.57, 33.34], [-7.83, -4.39, 33.45], [-9.8, -9.75, 34.02], [-9.81, -5.33, 33.92], [-7.82, -7.53, 34.43], [-4.87, -6.22, 52.8], [-6.97, -6.32, 51.47], [-3.86, -4.83, 51.42], [-5.43, -6.86, 49.73], [-5.4, -4.31, 49.5], [-3.26, -4.14, 48.31], [-5.99, -5.12, 47.2], [-5.8, -7.33, 46.02], [-5.04, -3.81, 45.76], [-4.25, -7.84, 44.18], [-4.23, -5.31, 43.92], [-4.42, -3.11, 42.74], [-4.83, -6.14, 41.63], [-6.98, -6.32, 40.42], [-3.87, -4.83, 40.21], [-5.42, -6.83, 38.6], [-3.04, -6.3, 38.46], [-3.28, -4.22, 37.17], [-4.09, -0.17, 52.8], [-6.18, -0.27, 51.47], [-7.01, -8.86, 51.42], [-4.64, -0.81, 49.73], [-8.54, -8.35, 49.5], [-6.4, -8.17, 48.31], [-9.13, -9.16, 47.2], [-5.01, -1.28, 46.02], [-8.18, -7.84, 45.76], [-3.47, -1.79, 44.18], [-7.37, -9.34, 43.92], [-7.56, -7.14, 42.74], [-4.04, -0.09, 41.63], [-6.19, -0.28, 40.41], [-7.0, -8.88, 40.2], [-4.66, -0.81, 38.56], [-2.26, -0.26, 38.42], [-6.42, -8.24, 37.21], [-7.23, -4.21, 52.8], [-9.32, -4.3, 51.47], [-6.22, -2.81, 51.42], [-7.79, -4.85, 49.73], [-7.76, -2.3, 49.5], [-5.62, -2.12, 48.31], [-8.35, -3.11, 47.2], [-8.16, -5.31, 46.02], [-7.39, -1.79, 45.76], [-6.61, -5.82, 44.18], [-6.58, -3.29, 43.92], [-6.78, -1.09, 42.74], [-7.18, -4.12, 41.63], [-9.33, -4.3, 40.41], [-6.22, -2.82, 40.19], [-7.78, -4.81, 38.58], [-5.39, -4.28, 38.41], [-5.64, -2.19, 37.13], [-10.37, -8.24, 52.8], [-4.61, -8.34, 51.47], [-9.36, -6.85, 51.42], [-10.93, -8.88, 49.73], [-3.05, -6.33, 49.5], [-8.76, -6.15, 48.31], [-3.64, -7.14, 47.2], [-11.3, -9.35, 46.02], [-2.68, -5.82, 45.76], [-9.75, -9.86, 44.18], [-9.73, -7.33, 43.92], [-2.07, -5.12, 42.74], [-10.33, -8.16, 41.63], [-4.62, -8.34, 40.42], [-9.35, -6.86, 40.22], [-10.94, -8.86, 38.58], [-8.54, -8.32, 38.44], [-8.82, -6.22, 37.21], [-1.73, -2.19, 52.8], [-3.83, -2.29, 51.47], [-0.72, -0.8, 51.42], [-2.29, -2.83, 49.73], [-2.26, -0.28, 49.5], [-0.12, -0.1, 48.31], [-2.85, -1.09, 47.2], [-2.66, -3.3, 46.02], [-5.82, -9.85, 45.76], [-8.96, -3.81, 44.18], [-1.09, -1.28, 43.92], [-5.21, -9.16, 42.74], [-1.69, -2.11, 41.63], [-3.84, -2.29, 40.41], [-0.72, -0.82, 40.19], [-2.29, -2.82, 38.57], [-7.74, -2.26, 38.4], [-0.16, -0.16, 37.16]], "largest_force_eV_per_A": 0.038}, "notes_on_the_results": {"warnings": ["BaCu₄S₃'s bare levels, and so the dipole, are those of its partly filled plane, and may be far from a real surface's. So may the line-up, where the crystals hardly bond.", "The Fermi level has reached r²SCAN's own valence band, whose carriers hold it back, so the barriers are less sure. The edges are read just behind the relaxed atoms.", "The calculated cell of BaCu₄S₃ differs in shape from its measured one by over 5%, so the fit and the strains may not be the real crystal's."]}, "run_times": ["structure search with the learned potential PET-MAD and D3 (218 atoms): 319 s on 16 vCPUs (Intel Xeon).", "r²SCAN+rVV10 potentials and edges of a bulk crystal in our DFT code (16 atoms): 7 s on 16 vCPUs (AMD EPYC).", "HSE06 band edges of a bulk crystal in our DFT code (16 atoms): 11 s on 16 vCPUs (AMD EPYC).", "r²SCAN+rVV10 relaxation of a slab in our DFT code, 3 runs (90 to 218 atoms): 67 to 1,031 s each on 16 vCPUs (AMD EPYC).", "r²SCAN+rVV10 single point of a slab in our DFT code (218 atoms): 441 s on 60 vCPUs (AMD EPYC).", "r²SCAN+rVV10 single point of a slab in our DFT code, 2 runs (90 to 128 atoms): 88 to 256 s each on 16 vCPUs (AMD EPYC, Intel Xeon)."]}